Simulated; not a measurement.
{"formula": "AgFe(CO3)2", "space_group": "R-3", "property": "lattice thermal conductivity", "of": {"temperature_K": 300}, "method": {"name": "the phonons' Boltzmann equation with three-phonon, four-phonon and isotope scattering but none by spins, and wave-like tunnelling between branches, on forces from r²SCAN+U", "program": "The DFT code, phono3py 4.13 and FourPhonon 1.3, with our own scripts for the force constants", "known_error": "In our test of r²SCAN near 300 K on 44 crystals that are bonded in three dimensions, it lay typically 13% above single crystals' measured values and 50% above polycrystals', and one in ten was off by a factor of 2. None of those was a metal or a magnet, or held hydrogen."}, "notes": ["The crystal is taken as perfectly ordered, and any mixing of its elements on one kind of site, as in a solid solution, would usually lower the conductivity, and greatly if their masses differ widely.", "The conductivity is a mean over directions, for the perfect lattice as it is at 0 K, whether or not that survives to this temperature.", "The force constants were fitted to the forces in 70 randomly displaced supercells, with Born charges found by perturbation theory with PBEsol+U, on the crystal as relaxed in that, with a U of 3.5 eV on Fe.", "The strongest bonds set the cubic forces' share, which says little of a loosely held atom.", "The carriers' medians are weighted by the heat that each mode carries, and that of the free path needn't be the product of the other two. These medians follow whichever modes still carry the heat, so more scattering can raise them.", "The carriers' speed along a direction is only its part that way, and the figures that name no direction are of the mean.", "Branches are counted from the lowest at each wavevector.", "The phonons' mesh has 1,089 wavevectors, and a listed mode's share of the heat is that of all its equivalent wavevectors together. The modes nearest Γ also stand for the longer waves that the mesh misses, so their shares, and those of the lowest frequencies, depend on the mesh. The four-phonon rates are sampled at random, so the lifetime and share of a mode that is scattered mostly that way can be far off.", "Tunnelling between branches is in the conductivity, and is left out of the shares of the heat and of the medians.", "The heat capacity and the diffusivity too are the vibrations' alone.", "Wavevectors q are in the reciprocal axes of the conventional cell.", "The remaining notes are on the crystal's structure and ground state.", "A non-collinear magnetic order, of which none was calculated, may be lower.", "In our tests on oxides, the gap in r²SCAN with a U missed measured ones by 0.5 eV on average, and was about as often too wide as too narrow.", "r²SCAN+U can choose the wrong magnetic order, or give one to a crystal that really has none."], "values": {"conductivity_W_per_m_K": 3.4, "conductivity_by_axis_W_per_m_K": {"a": 4.1, "b": 4.1, "c": 1.9}, "isotopically_pure_conductivity_W_per_m_K": 3.4, "conductivity_in_100_nm_grains_W_per_m_K": 2.7, "conductivity_by_axis_within_one_100_nm_grain_W_per_m_K": {"a": 3.4, "b": 3.4, "c": 1.3}, "frequency_below_which_heat_is_carried_in_100_nm_grains_cm-1": {"50%": 70, "90%": 205}, "percent_of_heat_by_the_lowest_three_branches_in_100_nm_grains": 57, "lattice_thermal_diffusivity_mm2_per_s": 1.4, "isochoric_heat_capacity_MJ_per_m3_K": 2.43, "heat_carriers": {"median_free_path_nm": 15, "median_speed_km_per_s": 2.5, "median_lifetime_ps": 6.3, "percent_of_heat_capacity_that_carries_half_the_heat": 1.4}, "heat_carriers_along_the_best_direction": {"median_speed_km_per_s": 2.0, "median_lifetime_ps": 5.5, "percent_of_heat_capacity_that_carries_half_the_heat": 1.2}, "heat_carriers_along_the_worst_direction": {"median_speed_km_per_s": 1.7, "median_lifetime_ps": 11, "percent_of_heat_capacity_that_carries_half_the_heat": 0.38}, "frequency_below_which_heat_is_carried_cm-1": {"50%": 57, "90%": 192}, "percent_of_heat_by_frequency_cm-1": {"0 to 25": 4, "25 to 50": 35, "50 to 75": 25, "75 to 100": 5, "100 to 125": 7, "125 to 150": 8, "150 to 175": 4, "175 to 200": 4, "200 to 225": 3, "225 to 250": 1, "over 250": 4}, "percent_of_heat_by_branch": {"1": 23, "2": 24, "3": 19, "4": 5, "5": 8, "6": 8, "7 to 30": 13}, "modes_that_carry_the_most_heat": [{"branch": 3, "at": "q = (1/11, 0, 0)", "equivalent_wavevectors": 6, "frequency_cm-1": 48, "speed_km_per_s": 5.9, "lifetime_ps": 13, "percent_of_heat": 5.6}, {"branch": 2, "at": "q = (1/11, 0, 0)", "equivalent_wavevectors": 6, "frequency_cm-1": 27, "speed_km_per_s": 3.5, "lifetime_ps": 28, "percent_of_heat": 4.3}, {"branch": 2, "at": "q = (1/11, 0, 1/3)", "equivalent_wavevectors": 6, "frequency_cm-1": 27, "speed_km_per_s": 3.0, "lifetime_ps": 36, "percent_of_heat": 3.5}, {"branch": 3, "at": "q = (0, 1/11, 1/3)", "equivalent_wavevectors": 6, "frequency_cm-1": 51, "speed_km_per_s": 5.1, "lifetime_ps": 12, "percent_of_heat": 3.3}, {"branch": 3, "at": "q = (0, 0, 1/3)", "equivalent_wavevectors": 2, "frequency_cm-1": 29, "speed_km_per_s": 4.1, "lifetime_ps": 45, "percent_of_heat": 3.2}, {"branch": 3, "at": "q = (1/11, 0, 1/3)", "equivalent_wavevectors": 6, "frequency_cm-1": 56, "speed_km_per_s": 5.5, "lifetime_ps": 8.0, "percent_of_heat": 2.6}, {"branch": 1, "at": "q = (1/11, 0, 1/3)", "equivalent_wavevectors": 6, "frequency_cm-1": 23, "speed_km_per_s": 2.4, "lifetime_ps": 38, "percent_of_heat": 2.3}, {"branch": 1, "at": "q = (0, 1/11, 1/3)", "equivalent_wavevectors": 6, "frequency_cm-1": 26, "speed_km_per_s": 2.5, "lifetime_ps": 24, "percent_of_heat": 1.6}], "heat_capacity_weighted_anharmonic_linewidth_percent_of_frequency": 2.4, "cubic_forces_at_classical_thermal_displacements_percent_of_harmonic": 14, "four_phonon_percent_of_heat_carrying_phonons_scattering": 15, "tunnelling_percent_of_conductivity": 7}, "structure": {"cell": {"a": 4.797, "c": 16.345}, "sites": [["Ag", "3a", 0, 0, 0], ["Fe", "3b", 0, 0, 0.5], ["C", "6c", 0, 0, 0.2366], ["O", "18f", 0.0418, 0.2861, 0.2378]], "relaxed_in": "r²SCAN+U (U = 2.5 eV on Fe)", "starting_structure": "a calculated one from the Alexandria database"}, "ground_state": {"method": "r²SCAN+U", "program": "dft", "energy_above_hull_meV_per_atom": 0, "magnetic_order": "antiferromagnetic"}, "notes_on_the_results": {"notes": ["The forces are those of the antiferromagnetic state that was calculated, at 0 K. Its spins then have less symmetry than the crystal, so the fit averages the force constants over their domains, and misses the harmonic forces by 0.8%. Heat that the spins carry is left out, and so is their scattering of phonons. That scattering would lower the lattice's part, above all where the spins are disordered. In our test at 300 K, MnF₂, MnO and MnTe, and NiO and Fe₂O₃ with a U, came out at 0.7 to 1.4 times their measured conductivities, but Cr₂O₃ at 3.4 times.", "The conductivity would be 19% higher without four-phonon scattering, and 1% lower in the relaxation-time approximation.", "Our own correction for the longest sound waves, which phono3py's mesh samples poorly, gives 11% of the conductivity.", "The grains' walls are taken to scatter every phonon. The conductivity in grains includes 0.25 W/(m K) of tunnelling, which was calculated again with the walls' scattering added to the modes' widths. The values by axis within one grain include tunnelling.", "Tunnelling isn't calculated again for the mean values without four-phonon scattering and with one isotope of each element, but is held at 0.25 W/(m K).", "By the fitted force constants, the lowest optical mode at Γ is 100 cm⁻¹, moving the atoms mostly perpendicular to c, with 61% of its kinetic energy on Ag, 22% on O and 13% on Fe; and the lowest mode of the waves that double the cell, at q = (0, 0, 3/2), is 57 cm⁻¹, moving the atoms mostly perpendicular to c, with 53% of its kinetic energy on O, 34% on Fe and 13% on C. A mode can be low because its atoms are heavy, so these shares needn't show which atom is held most loosely.", "A separate calculation of its harmonic spectrum, by frozen waves, found no imaginary mode at its own wavevectors."]}, "run_times": {"this_property": ["Drawing of randomly displaced supercells: 3 s on 4 vCPUs (Intel Xeon).", "r²SCAN+U single point, 74 runs (spin-polarised): from 17 s (60 atoms, 12 k-points) to 53 s (100 atoms, 12 k-points) on 16 vCPUs (AMD EPYC), summing to 39 min.", "PBEsol+U single point (20 atoms, 48 k-points, spin-polarised): 17 s on 4 vCPUs (AMD EPYC).", "PBEsol+U single point (20 atoms, 192 k-points, spin-polarised): 14 s on 16 vCPUs (AMD EPYC).", "PBEsol+U relaxation (20 atoms, 48 k-points, spin-polarised, 7 steps): 13 s on 16 vCPUs (AMD EPYC).", "PBEsol+U single point with band energies, 2 runs (20 atoms, 192 k-points, spin-polarised): 25 s (bands at 98 k-points) and 28 s (bands at 186 k-points) on 16 vCPUs (AMD EPYC).", "PBEsol+U DFPT permittivity and Born charges with their ground state (20 atoms, 120 k-points, further k-points of its own for the field's response, spin-polarised): 1.8 min on 16 vCPUs (AMD EPYC).", "phono3py and FourPhonon, phonon Boltzmann transport with three-phonon scattering and randomly sampled four-phonon processes, after a fit of force constants to given forces (10 atoms, 1,089 three-phonon q-points): 3.9 min on 16 vCPUs (Intel Xeon).", "Together these used 12 vCPU-hours."]}}